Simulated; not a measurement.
{"formula": "Mg2Ga2S5", "space_group": "P-3m1", "property": "lattice thermal conductivity", "of": {"temperature_K": 300}, "method": {"name": "the phonons' Boltzmann equation with three-phonon, four-phonon and isotope scattering, and wave-like tunnelling between branches, on forces from r²SCAN+rVV10", "program": "The DFT code, phono3py 4.13 and FourPhonon 1.3, with our own scripts for the force constants", "known_error": "In our test of r²SCAN+rVV10 near 300 K on 14 crystals of layers or chains, and none of molecules, it was typically a factor of 1.4 from the measured value, and mostly too high."}, "notes": ["The crystal is taken as perfectly ordered, and any mixing of its elements on one kind of site, as in a solid solution, would usually lower the conductivity, and greatly if their masses differ widely.", "The conductivity is a mean over directions, for the perfect lattice as it is at 0 K, whether or not that survives to this temperature.", "The force constants were fitted to the forces in 100 randomly displaced supercells, with Born charges found by perturbation theory with r²SCAN.", "Across weak bonds the value is the least sure: in three layered crystals, other random supercells moved it by 11 to 24%, and the ratio of the best direction to the worst by up to 37%.", "The strongest bonds set the cubic forces' share, which says little of a loosely held atom.", "The carriers' medians are weighted by the heat that each mode carries, and that of the free path needn't be the product of the other two. These medians follow whichever modes still carry the heat, so more scattering can raise them.", "The carriers' speed along a direction is only its part that way, and the figures that name no direction are of the mean.", "Branches are counted from the lowest at each wavevector.", "The phonons' mesh has 867 wavevectors, and a listed mode's share of the heat is that of all its equivalent wavevectors together. The modes nearest Γ also stand for the longer waves that the mesh misses, so their shares, and those of the lowest frequencies, depend on the mesh.", "Tunnelling between branches is in the conductivity, and is left out of the shares of the heat and of the medians.", "The grains' walls are taken to scatter every phonon. The values by axis within one grain include tunnelling.", "An element's sites are numbered in the order in which the structure lists them.", "Wavevectors q are in the reciprocal axes of the conventional cell.", "The remaining notes are on the crystal's structure and ground state.", "The gap in r²SCAN+rVV10 is typically 20 to 30% too narrow, by our tests."], "structure": {"cell": {"a": 3.691, "c": 15.213}, "sites": [["Mg", "2d", "1/3", "2/3", 0.0993], ["Ga", "2d", "1/3", "2/3", 0.6693], ["S", "1a", 0, 0, 0], ["S", "2d", "1/3", "2/3", 0.3957], ["S", "2d", "1/3", "2/3", 0.8126]], "relaxed_in": "r²SCAN+rVV10", "starting_structure": "a calculated one from the Materials Project"}, "values": {"conductivity_W_per_m_K": 9.9, "conductivity_by_axis_W_per_m_K": {"a": 14, "b": 14, "c": 1.5}, "isotopically_pure_conductivity_W_per_m_K": 10, "conductivity_in_100_nm_grains_W_per_m_K": 6.4, "conductivity_by_axis_within_one_100_nm_grain_W_per_m_K": {"a": 9.2, "b": 9.2, "c": 0.77}, "frequency_below_which_heat_is_carried_in_100_nm_grains_cm-1": {"50%": 94, "90%": 174}, "percent_of_heat_by_the_lowest_three_branches_in_100_nm_grains": 41, "lattice_thermal_diffusivity_mm2_per_s": 5.4, "isochoric_heat_capacity_MJ_per_m3_K": 1.84, "heat_carriers": {"median_free_path_nm": 42, "median_speed_km_per_s": 2.8, "median_lifetime_ps": 15, "percent_of_heat_capacity_that_carries_half_the_heat": 2.3}, "heat_carriers_along_the_best_direction": {"median_speed_km_per_s": 2.4, "median_lifetime_ps": 15, "percent_of_heat_capacity_that_carries_half_the_heat": 1.7}, "heat_carriers_along_the_worst_direction": {"median_speed_km_per_s": 1.6, "median_lifetime_ps": 44, "percent_of_heat_capacity_that_carries_half_the_heat": 0.09}, "frequency_below_which_heat_is_carried_cm-1": {"50%": 79, "90%": 146}, "percent_of_heat_by_frequency_cm-1": {"0 to 20": 3, "20 to 40": 16, "40 to 60": 15, "60 to 80": 16, "80 to 100": 17, "100 to 120": 14, "120 to 140": 7, "140 to 160": 3, "160 to 180": 2, "180 to 200": 1, "over 200": 5}, "percent_of_heat_by_branch": {"1": 13, "2": 17, "3": 21, "4": 14, "5": 5, "6": 8, "7 to 27": 23}, "modes_that_carry_the_most_heat": [{"branch": 3, "at": "q = (1/17, 0, 0)", "equivalent_wavevectors": 6, "frequency_cm-1": 38, "speed_km_per_s": 6.0, "lifetime_ps": 51, "percent_of_heat": 4.8}, {"branch": 3, "at": "q = (1/17, 0, 1/3)", "equivalent_wavevectors": 6, "frequency_cm-1": 41, "speed_km_per_s": 5.0, "lifetime_ps": 40, "percent_of_heat": 3.0}, {"branch": 3, "at": "q = (0, 1/17, 1/3)", "equivalent_wavevectors": 6, "frequency_cm-1": 41, "speed_km_per_s": 5.1, "lifetime_ps": 34, "percent_of_heat": 2.5}, {"branch": 4, "at": "q = (1/17, 1/17, 1/3)", "equivalent_wavevectors": 12, "frequency_cm-1": 63, "speed_km_per_s": 4.0, "lifetime_ps": 36, "percent_of_heat": 2.5}, {"branch": 2, "at": "q = (1/17, 0, 0)", "equivalent_wavevectors": 6, "frequency_cm-1": 21, "speed_km_per_s": 3.4, "lifetime_ps": 77, "percent_of_heat": 2.3}, {"branch": 1, "at": "q = (1/17, 0, 0)", "equivalent_wavevectors": 6, "frequency_cm-1": 15, "speed_km_per_s": 2.9, "lifetime_ps": 95, "percent_of_heat": 2.2}, {"branch": 4, "at": "q = (1/17, 1/17, 0)", "equivalent_wavevectors": 6, "frequency_cm-1": 64, "speed_km_per_s": 5.0, "lifetime_ps": 30, "percent_of_heat": 1.6}, {"branch": 2, "at": "q = (1/17, 1/17, 1/3)", "equivalent_wavevectors": 12, "frequency_cm-1": 41, "speed_km_per_s": 3.5, "lifetime_ps": 28, "percent_of_heat": 1.5}], "heat_capacity_weighted_anharmonic_linewidth_percent_of_frequency": 1.3, "cubic_forces_at_classical_thermal_displacements_percent_of_harmonic": 18, "four_phonon_percent_of_heat_carrying_phonons_scattering": 7, "tunnelling_percent_of_conductivity": 2}, "ground_state": {"method": "r²SCAN+rVV10", "program": "dft", "energy_above_hull_meV_per_atom": 8, "magnetic_order": "none"}, "notes_on_the_results": {"notes": ["The conductivity would be 8% higher without four-phonon scattering, and 5% lower in the relaxation-time approximation.", "Our own correction for the longest sound waves, which phono3py's mesh samples poorly, gives 9% of the conductivity.", "By the fitted force constants, the lowest optical mode at Γ is 42 cm⁻¹, moving the atoms mostly perpendicular to c, with 68% of its kinetic energy on Ga and 31% on S (28% on S2); and the lowest mode of the waves that double the cell, at A, is 19 cm⁻¹, moving the atoms mostly perpendicular to c, with 48% of its kinetic energy on S (21% on S3 and 16% on S2), 35% on Ga and 17% on Mg. Under 40 cm⁻¹ the fit can be off by tens of cm⁻¹, and can hide a weak instability. A mode can be low because its atoms are heavy, so these shares needn't show which atom is held most loosely.", "A separate calculation of its harmonic spectrum, by frozen waves, found no imaginary mode at its own wavevectors."]}, "run_times": {"this_property": ["Drawing of randomly displaced supercells: 1 s on 4 vCPUs (AMD EPYC).", "r²SCAN+rVV10 single point, 92 runs: from 5 s (27 atoms, 18 k-points) to 19 s (45 atoms, 24 k-points) on 16 vCPUs (AMD EPYC), summing to 14 min.", "r²SCAN+rVV10 single point, 12 runs (27 atoms): from 8 s (9 k-points) to 13 s (10 k-points) on 4 vCPUs (AMD EPYC), summing to 2.1 min.", "r²SCAN DFPT permittivity and Born charges with their ground state (9 atoms, 144 k-points, further k-points of its own for the field's response): 52 s on 4 vCPUs (Intel Xeon 6975P-C).", "phono3py and FourPhonon, phonon Boltzmann transport with three-phonon scattering and randomly sampled four-phonon processes, after a fit of force constants to given forces (9 atoms, 867 three-phonon q-points): 2.6 min on 16 vCPUs (AMD EPYC).", "Together these used 4.5 vCPU-hours."]}}